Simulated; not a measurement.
{"guest": "F", "face": "Ir(211)", "about": "F on the face and between the atoms under it. That bears on whether it gathers at the face of a growing film of Ir, or is buried in it. The face was cut from the crystal with a = 3.86 Å. It has (111) terraces three atoms wide, between (100) steps.", "coverage": "7 F atoms in the cell, or 9.6 on each nm². One goes under the face while the others stay on their sites.", "method": "Plane-wave PAW DFT in VASP 6.6.1, with its usual datasets at 450 eV. rev-vdW-DF2 made the structures, from the proposals of the learned potential PET-MAD. RPBE, BEEF-vdW and r²SCAN+rVV10 are single points on those, with all lengths scaled to each one's own lattice. The face is an ideal one, in a small cell with no other defect, and energies are electronic unless they say otherwise. The slab is Ir56, 10.1 Å thick with its lowest 16 atoms held, in a cell of 0.73 nm² by 23.7 Å. Its k-mesh is 3×3 for structures and 4×4 shifted for energies, which are extrapolated from a Gaussian smearing of 0.2 eV, and have a dipole correction. The slab's runs have no spin, and each state was tested for a magnet from one start in rev-vdW-DF2. Against rev-vdW-DF2's, lengths are +0.7% in RPBE, +0.6% in BEEF-vdW, -0.4% in r²SCAN+rVV10. A depth is measured from the surface that a ball of radius 4 Å traces as it rolls over the film's nuclei. An atom is on the face where that is negative, shallow down to 2.15 Å, and deep from there to 4.3 Å.", "search": "PET-MAD relaxed 64 layers on the lone atom's sites, and DFT 3 of them. The layer is the lowest whose atoms all stay apart and on the face. The atom that goes under is PET-MAD's most weakly bound, among those whose removal moves no other by over 0.9 Å, if there are any. PET-MAD relaxed 320 starts of that atom, on the face and under it, and found 23 minima that leave the other atoms on their sites. DFT relaxed the lowest few of each zone, and also started in up to three shallow holes where PET-MAD has no minimum. A zone's state is the lowest that ended there. Any structure in which whole planes of the film had slid was set aside, even if lower, since these values are for the unfaulted film. PET-MAD then tried 96 bands between near minima, and 48 pushes of the atom. A top is the highest saddle that DFT converged on the lowest route that was found between two states, and was followed down on both sides. A route may begin at any site on the face whose depth is less than −0.8 Å, since moves along the face are taken to be easier. A lower state or route may exist, and a hop this near the face needn't have the bulk's barrier. Last, as a test, each buried state with a film atom over 0.6 Å off its clean site was shaken at random, by about 0.08 Å an atom, and relaxed again. One such shake can miss an unstable state.", "known_errors": ["Our check against measurements, mostly quoted ones, had only lone atoms in pure metals, with no halogen and only two on a lattice site. It added the interstitials' zero-point energies. For the deepest H's energy against the enthalpy of solution in the bulk, in 14 cases (H), rev-vdW-DF2 was off by a mean 0.11 eV (24% of their mean size), and by 21% in the changes between them, which met our mark. The first figure is 42% in RPBE, 52% in BEEF-vdW and 23% in r²SCAN+rVV10. For the face's state against the deepest, beside the enthalpy of segregation, in 15 cases (C, S, Si and H), rev-vdW-DF2 was off by a mean 0.29 eV (23% of their mean size), and by 56% in the changes between them, which missed our mark. The first figure is 25% in RPBE, 25% in BEEF-vdW and 30% in r²SCAN+rVV10. Those on a lattice site were off by 0.70 eV (50%) and 0.75 eV (79%), against measurements that we had marked beforehand as weak.", "For the barriers against measured ones, most of which are of diffusion in the bulk and were set beside the inner hop's, in 15 cases (C, H, N and O), rev-vdW-DF2 was off by a mean 0.24 eV (18% of their mean size), and by 34% in the changes between them, which missed our mark. The first figure is 17% in RPBE, 19% in BEEF-vdW and 19% in r²SCAN+rVV10.", "In random samples, the differences between a case's states and tops moved by a mean 0.01 eV (1% of their mean size) and at most 0.10 eV, in 174 cases, with two more k-points each way in rev-vdW-DF2. Lone atoms' formation energies then moved by a mean 0.01 eV (1% of their mean size) and at most 0.14 eV, in 171 cases. The Bader charges' grid wasn't tested.", "Our DFT code, a second code with its own datasets, differed on the energies between states and tops by a mean 0.02 eV (1% of their mean size) and at most 0.14 eV, in 122 cases, and in r²SCAN+rVV10 by a mean 0.02 eV (1% of their mean size) and at most 0.15 eV, in 122 cases. It didn't repeat the formation energies.", "On lattice sites, a larger slab moved those differences in rev-vdW-DF2 by a mean 0.11 eV (13% of their mean size) and at most 0.53 eV, in 18 cases, and the formation energies by a mean 0.09 eV (5% of their mean size) and at most 0.59 eV, in 20 cases.", "Between the atoms, a larger slab moved those differences in rev-vdW-DF2 by a mean 0.08 eV (4% of their mean size) and at most 0.37 eV, in 9 cases, and the formation energies by a mean 0.05 eV (4% of their mean size) and at most 0.20 eV, in 9 cases.", "With three times the starts, on the same potential, 1 of 119 states and 1 of 15 tops were new or over 0.05 eV lower."], "states": {"on the face": {"mean_formation_energy_eV": {"from": "HF less ½ H2, in the gas", "rev-vdW-DF2": 0.03, "RPBE": 0.31, "BEEF-vdW": 0.1, "r²SCAN+rVV10": -0.08, "range": "0.39 eV, 300% of their mean size", "signs": "differ"}, "in_rev-vdW-DF2": {"depth_Å": -1.94, "height_over_the_clean_face's_outermost_atoms_Å": 1.17, "nearest_neighbours_Å": {"Ir": [1.94]}, "nearest_other_guest_Å": 2.84, "bader_charge_e": -0.49, "largest_move_of_a_film_atom_Å": 0.19, "strain_energy_of_the_film_without_its_guests_on_the_structures_mesh_eV": 0.66, "wavenumbers_cm-1": "104 144 537", "it_and_its_neighbours_Å": "F 0.00 0.00 1.17; Ir 0.42 -0.34 -0.69; F 2.16 -1.76 1.73; F -3.18 2.60 1.73; F -4.20 -0.07 1.45; F -1.72 -2.25 1.22; F 1.86 2.14 1.22; F -0.77 4.12 1.45"}}, "shallow": {"energy_over_that_on_the_face_eV": {"rev-vdW-DF2": 5.22, "RPBE": 5.27, "BEEF-vdW": 5.16, "r²SCAN+rVV10": 5.25, "range": "0.11 eV, 2% of their mean size", "signs": "agree"}, "in_rev-vdW-DF2": {"depth_Å": 0.97, "height_over_the_clean_face's_outermost_atoms_Å": -1.95, "nearest_neighbours_Å": {"Ir": [2.06, 2.09, 2.09, 2.11]}, "nearest_other_guest_Å": 3.86, "bader_charge_e": -0.62, "largest_move_of_a_film_atom_Å": 0.55, "strain_energy_of_the_film_without_its_guests_on_the_structures_mesh_eV": 3.41, "wavenumbers_cm-1": "343 418 447", "it_and_its_neighbours_Å": "F 0.00 0.00 -1.95; Ir -1.59 1.30 -2.13; Ir 1.61 0.94 -1.01; Ir -0.60 -1.76 -1.01; Ir 0.41 -0.34 -4.00; F 0.44 3.22 1.76; F -3.07 -1.07 1.76; F -4.16 -3.65 1.39; F -3.65 2.98 1.28; F 1.77 -1.44 1.34; F -1.02 0.83 1.68"}}, "deep": {"energy_over_that_on_the_face_eV": {"rev-vdW-DF2": 6.0, "RPBE": 5.95, "BEEF-vdW": 5.84, "r²SCAN+rVV10": 6.0, "range": "0.16 eV, 3% of their mean size", "signs": "agree"}, "in_rev-vdW-DF2": {"depth_Å": 2.83, "height_over_the_clean_face's_outermost_atoms_Å": -3.53, "nearest_neighbours_Å": {"Ir": [2.03, 2.06, 2.07, 2.07]}, "nearest_other_guest_Å": 5.14, "bader_charge_e": -0.62, "largest_move_of_a_film_atom_Å": 0.67, "strain_energy_of_the_film_without_its_guests_on_the_structures_mesh_eV": 4.1, "wavenumbers_cm-1": "407 425 454", "it_and_its_neighbours_Å": "F 0.00 0.00 -3.53; Ir -0.44 0.36 -1.58; Ir 1.58 -1.29 -3.78; Ir 0.55 1.60 -4.72; Ir -1.45 -0.86 -4.72; F -2.39 -1.88 1.92; F 1.37 2.71 1.92; F -0.04 0.03 1.61; F 2.65 -2.17 1.27; F -2.57 2.10 1.41; F 3.80 3.94 1.41"}}}, "barriers": {"rates": "By transition-state theory for one atom, at kT/h over the highest in free energy of the top and the two states, with no tunnelling or count of equivalent paths. Only that atom vibrates, harmonically and as in rev-vdW-DF2, with modes under 50 cm⁻¹ raised to that. At a top it has the two modes across its own motion.", "°C": [200, 300, 400], "from the face to the shallow state": "Unknown, which doesn't show that it's high. The search hadn't ended after 130 DFT calculations.", "from the shallow state to the deep state": {"route": "PET-MAD's route has 4 saddles, of which DFT tried the highest 3. DFT tried the tops of 3 routes.", "methods_in_which_the_top_lies_under_a_state_so_that_the_barrier_is_only_the_rise": ["RPBE"], "inward": {"no_single_barrier_or_rate": "In rev-vdW-DF2 on the structures' mesh, the route passes a minimum 0.51 eV under this state, at a depth of 1.7 Å, from which it has to climb 1.38 eV. That minimum would hold the atom, and the top's height wouldn't give the time that this way takes.", "top_over_this_state_eV": {"rev-vdW-DF2": 0.89, "RPBE": 0.64, "BEEF-vdW": 0.73, "r²SCAN+rVV10": 1.05, "range": "0.41 eV, 50% of their mean size"}}, "outward": {"no_single_barrier_or_rate": "In rev-vdW-DF2 on the structures' mesh, the route passes a minimum 1.29 eV under this state, at a depth of 1.7 Å, from which it has to climb 1.34 eV. That minimum would hold the atom, and the top's height wouldn't give the time that this way takes.", "top_over_this_state_eV": {"rev-vdW-DF2": 0.11, "RPBE": -0.04, "BEEF-vdW": 0.05, "r²SCAN+rVV10": 0.31, "range": "0.35 eV, 275% of their mean size"}}, "top_in_rev-vdW-DF2": {"depth_Å": 2.79, "height_over_the_clean_face's_outermost_atoms_Å": -3.27, "nearest_neighbours_Å": {"Ir": [2.06, 2.12, 2.14, 2.15]}, "nearest_other_guest_Å": 4.92, "bader_charge_e": -0.63, "largest_move_of_a_film_atom_Å": 0.99, "strain_energy_of_the_film_without_its_guests_on_the_structures_mesh_eV": 4.65, "wavenumbers_cm-1": "338 378", "it_and_its_neighbours_Å": "F 0.00 0.00 -3.27; Ir -0.20 0.47 -1.28; Ir -1.27 -0.90 -4.71; Ir 1.63 -1.27 -3.80; Ir 0.66 1.45 -4.72; F 1.71 1.44 2.42; F -2.26 -2.01 1.92; F 3.48 4.07 1.62; F -2.30 2.12 1.43; F 2.82 -2.18 1.25; F 0.10 -0.37 1.63"}, "minima_on_its_two_sides_in_rev-vdW-DF2": {"outer": {"is": "with one of the film's atoms moved by over 1.5 Å", "depth_Å": 1.95, "eV_against_the_top_on_the_structures_mesh": -1.07}, "inner": {"is": "deep", "depth_Å": 2.82, "eV_against_the_top_on_the_structures_mesh": -0.07}}}}, "doubts": ["Some of these results are doubtful; see the notes after them."], "notes_on_the_results": {"doubts": ["The shallow state isn't the lowest that was found. A structure with one of the film's atoms moved by over 1.5 Å lies 1.45 eV lower, in rev-vdW-DF2 on the structures' mesh, and such structures weren't sought for themselves.", "The top before the deep state has a minimum on its outer side that lies 0.21 eV under that side's state, so the barrier from there is that much higher."]}, "run_times": ["rev-vdW-DF2 single points on a crystal at several volumes in VASP (1 atoms): 359 s on 16 vCPUs (AMD EPYC).", "RPBE single points on a crystal at several volumes in VASP (1 atoms): 35 s on 16 vCPUs (AMD EPYC).", "BEEF-vdW single points on a crystal at several volumes in VASP (1 atoms): 226 s on 16 vCPUs (Intel Xeon).", "r²SCAN+rVV10 single points on a crystal at several volumes in VASP (1 atoms): 80 s on 16 vCPUs (AMD EPYC).", "a search with the learned potential PET-MAD, 8 runs (56 to 63 atoms): 14 to 4,513 s each on 16 vCPUs (AMD EPYC, Intel Xeon).", "rev-vdW-DF2 relaxation of a slab in VASP, with the learned potential PET-MAD choosing the steps, 25 runs (56 to 63 atoms): 691 to 6,720 s each on 16 vCPUs (AMD EPYC, Intel Xeon).", "rev-vdW-DF2 single point on a slab in VASP, with Bader's charges by critic2, 8 runs (56 to 63 atoms): 588 to 1,529 s each on 16 vCPUs (AMD EPYC, Intel Xeon).", "RPBE, BEEF-vdW and r²SCAN+rVV10 single points on a slab in VASP, 5 runs (56 to 63 atoms): 2,153 to 4,570 s each on 16 vCPUs (AMD EPYC).", "rev-vdW-DF2 test for spin in VASP (56 atoms): 1,859 s on 16 vCPUs (AMD EPYC).", "rev-vdW-DF2 test for spin, force constants of a guest, and single point without it in VASP, 4 runs (63 atoms): 2,527 to 3,261 s each on 16 vCPUs (AMD EPYC, Intel Xeon).", "rev-vdW-DF2 search for a saddle in VASP, with the learned potential PET-MAD choosing the steps, 9 runs (63 atoms): 1,682 to 4,036 s each on 16 vCPUs (AMD EPYC, Intel Xeon).", "rev-vdW-DF2 relaxations from a saddle's two sides in VASP, with the learned potential PET-MAD choosing the steps, 4 runs (63 atoms): 2,697 to 8,689 s each on 16 vCPUs (AMD EPYC, Intel Xeon).", "rev-vdW-DF2 band between two minima in VASP, with the learned potential PET-MAD choosing the steps, 3 runs (63 atoms): 21,135 to 29,048 s each on 32 vCPUs (AMD EPYC).", "rev-vdW-DF2 relaxation of a molecule, and its single points in four functionals, in VASP, 2 runs (2 atoms): 132 to 278 s each on 16 vCPUs (AMD EPYC, Intel Xeon)."]}